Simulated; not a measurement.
{"formula": "LaMgPd2P2", "space_group": "P-3m1", "property": "optical response and colour of a metal", "method": {"name": "r²SCAN", "program": "dft", "known_error": "In our tests on 21 metals, its reflectance near 633 nm missed the measured one by 4 percentage points in the median, but by 19 to 28 in copper, TiN and AuAl₂, and in an earlier test by 38 in VN."}, "notes": ["The spectrum is that of independent particles, without local fields or spin–orbit coupling. The free electrons' damping isn't calculated, but taken as 0.1 eV. The transitions between bands are smeared by 0.1 eV, and their lifetimes, which would smooth peaks and dips, are left out.", "A reflectance is a flat surface's at normal incidence, and the colour is that of its mirror reflection in daylight. They and ε are means over polarisations. The film is free-standing and has that mean ε, and the sunlight is AM1.5G. The sphere is far smaller than the wavelength, and a value for a range is a mean over photon energy. The dip is the lowest clear local minimum from 390 to 750 nm, and its place is only rough.", "r²SCAN misplaces the f levels of La, so the transitions from or to them are unreliable.", "The lowest plasmon is taken as the first energy at which ε₁ rises through zero with an ε₂ under 2, or under 5 if that zero is sharp. The strongest peak of energy loss can lie far higher. Over 8 eV ε₁ often grazes zero, so the plasmon can be many eV wide, and another zero could have counted. Its energy hasn't been tested against measurement."], "values": {"unscreened_plasma_energy_of_free_electrons_eV": 3.83, "least_unscreened_plasma_energy_over_polarisations_eV": 2.27, "polarisation_of_plasmon_and_onset": "across c", "lowest_plasmon_eV": 15.35, "interband_onset_eV": null, "reflectance_percent": {"450 nm": 35, "550 nm": 35, "633 nm": 31, "650 nm": 31}, "permittivity_at_633_nm": {"ε1": 3.6, "ε2": 7.2}, "dip_in_reflectance": {"wavelength_nm": 630, "reflectance_percent": 31}, "interband_ε2": {"0.5 eV": 38, "0.75 eV": 26, "1 eV": 21, "1.25 eV": 14, "1.5 eV": 10, "2 eV": 7.2, "3 eV": 9.5, "5 eV": 8.2}, "colour_CIELAB": {"L*": 65, "a*": -4, "b*": -2, "C*": 4}, "sunlight_absorbed_by_an_opaque_piece_percent": 53, "daylight_through_a_10_nm_film_percent": 45, "width_of_hyperbolic_range_eV": 0.0, "absorption_of_a_small_sphere_in_water_um2_per_um3": {"400 to 700 nm": 16, "700 to 1350 nm": 12}, "mean_interband_ε2_from_800_to_2500_nm": 21}, "structure": {"cell": {"a": 4.147, "c": 7.432}, "sites": [["La", "1a", 0, 0, 0], ["Mg", "1b", 0, 0, 0.5], ["Pd", "2d", "1/3", "2/3", 0.3047], ["P", "2d", "1/3", "2/3", 0.7386]], "relaxed_in": "r²SCAN", "starting_structure": "a calculated one from the Alexandria database"}, "ground_state": {"method": "r²SCAN", "program": "dft", "energy_above_hull_meV_per_atom": 35, "magnetic_order": "none"}, "notes_on_the_results": {"notes": ["The free electrons' plasma energy is 3.83 eV (4.4 across c and 2.3 along c). The plasmon is given for light polarised across c, where the crystal conducts best. That polarisation's ε₁ first rises through zero at 1.68 eV, but with an ε₂ of 6.4 that is too damped to count as a plasmon. The lowest zero that is sharp, or has little loss, is the plasmon at 15.35 eV.", "Up to 8 eV, the mean ε₂ of the transitions between bands has local peaks of 10 at 3.8 eV and 7.4 at 6.9 eV. For light polarised across c, the ε₂ of the transitions between bands is already over 1 at 0.3 eV, the lowest energy that is looked at, so no onset is given. A clear window, in which it stays under 1 just above the plasmon, is looked for only where the plasmon lies under 5 eV.", "At 633 nm, depending on the polarisation, it reflects 28% across c and 36% along c, a contrast of 8 points.", "Between 0.5 and 5 eV, a small sphere of it in water absorbs with its most prominent peak at 1.62 eV, where its cross-section for each volume is 20 μm² per μm³ and ε is −1.0 + 6.6i for the polarisation that absorbs most. By 5 eV that cross-section has risen further, to 50. The sphere's plasmon needs ε₁ near −3.5 and a small ε₂.", "From 0.31 eV to 1.33 eV, ε₁ is negative for one polarisation and positive for another, and that is the widest of several such stretches. But to count as hyperbolic it has to be larger in size than ε₂ in both, and no such range is 0.05 eV wide. Within that stretch it comes nearest at 0.67 eV, where ε is −38 + 35i across c and 11 + 32i along c."]}, "run_times": {"this_property": ["r²SCAN single point with independent-particle optics (6 atoms, 648 k-points, 89 bands, k·p interpolation between the k-points): 52 s on 4 vCPUs (AMD EPYC)."]}}